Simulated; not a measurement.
{"material": "β-AlGaO₃/β-Al₁.₅In₀.₂₅Ga₀.₂₅O₃ on β-Ga₂O₃(−201)", "family": "junctions of β-Ga₂O₃'s alloys", "design": {"substrate": "beta-Ga2O3", "face": "-201", "first": "beta-AlGaO3", "second": "beta-Al1.5In0.25Ga0.25O3"}, "junction": "β-AlGaO₃/β-Al₁.₅In₀.₂₅Ga₀.₂₅O₃ on β-Ga₂O₃(−201)", "structure": "β-gallia", "substrate": "β-Ga₂O₃", "face": "(−201)", "method": {"program": "dft", "version": "0.2.0 for most permittivities and relaxations of superlattices", "settings": "PAW at 520 eV. Each layer is relaxed in r²SCAN as a strained bulk crystal. Its band edges are those of a dielectric-dependent hybrid, which is PBE0 with its share of exact exchange set once to the inverse of the layer's electronic permittivity in r²SCAN. r²SCAN adds the shifts from a finer k-mesh and from spin–orbit coupling. The potentials at the atoms of an r²SCAN superlattice line up the two layers, whose middles are held while the interfaces relax, and the barriers are the mean of its two interfaces'."}, "check_against_measurements": {"summary": "The barrier for electrons was compared with 10 measured junctions of β-(Al,Ga)₂O₃ on β-Ga₂O₃ (Bhuiyan et al., 2020, 2021 and 2023; Wakabayashi et al., 2018), each a valence offset from photoemission plus measured gaps, with up to 52% Al, which was rounded to eighths. Its mean error was 0.07 eV in a value and 0.12 eV in a change between two junctions, but nine of the ten come from one laboratory and are uncertain by 0.15 to 0.2 eV, and four are on (100), which isn't offered here since its calculated value depends by up to 0.2 eV on where the alloy's cell is cut. The barrier for holes, on which the type of alignment rests, failed its check, and the face's effect, alloys with In or more Al, other substrates and the gaps are unchecked.", "properties": {"barrier for electrons": {"bar": "met", "least_change_taken_as_resolved": "0.2 eV"}}, "failed": {"barrier for holes": "an error in a change of 0.133 eV, against a bar of 0.06 and 0.125 for predicting no change"}}, "warnings": "An alloy is one small ordered cell, the interfaces are undoped, and the atoms don't vibrate. Whether a layer could be grown, or would relax its strain, separate or take another structure, is untested.", "definitions": "The barrier for electrons is the second layer's conduction edge less the first's, and that for holes is the first's valence edge less the second's. Of the four methods, the last is the result, and the only one that the check against measurements speaks of. The substrate only sets the lattice in the plane. Strain is positive under tension, against a lattice that in an alloy is interpolated linearly between calculated ones.", "barriers_from_the_first_layer_into_the_second_eV": {"r²SCAN": {"electrons": 0.201, "holes": -0.12}, "HSE06": {"electrons": 0.153, "holes": -0.108}, "dielectric-dependent hybrid": {"electrons": 0.198, "holes": 0.001}, "that hybrid with spin–orbit coupling": {"electrons": 0.199, "holes": 0.001}}, "calculated_alignment": "between straddling and staggered, as one barrier is under 0.1 eV", "layers": [{"material": "β-AlGaO₃", "is_an_ordered_model_of_an_alloy": true, "strains_along_the_cell_vectors_in_the_plane_percent": [1.9, 2.19], "principal_strains_in_the_plane_percent": [1.9, 2.19], "strain_along_the_growth_percent": -1.43, "mean_bonds_A": {"Al–O": 1.955, "Ga–O in tetrahedra": 1.854}, "electronic_permittivity_r2scan": 3.38, "share_of_exact_exchange": 0.296, "orbitals_of_the_edges_r2scan": {"valence": {"O 2p": 0.984, "Ga 3d": 0.009}, "conduction": {"O 2s": 0.307, "O 2p": 0.055, "Al 3s": 0.213, "Ga 4s": 0.422}}, "gap_eV": {"r²SCAN": 3.721, "HSE06": 4.841, "dielectric-dependent hybrid": 6.053, "that hybrid with spin–orbit coupling": 6.054}, "structure_before_relaxing_A": {"symbols": ["O", "O", "O", "O", "O", "O", "O", "O", "O", "O", "O", "O", "Al", "Al", "Al", "Al", "Ga", "Ga", "Ga", "Ga"], "cell": [[14.736743, 0.0, 0.0], [0.0, 3.039, 0.0], [3.330335, 0.0, 4.558076]], "positions": [[3.272139, 0.0, 0.989102], [10.640511, 1.5195, 0.989102], [13.037854, 0.0, 1.002777], [5.669483, 1.5195, 1.002777], [8.191964, 0.0, 1.20789], [15.560335, 1.5195, 1.20789], [9.875115, 0.0, 3.350186], [2.506743, 1.5195, 3.350186], [5.029224, 0.0, 3.555299], [12.397596, 1.5195, 3.555299], [14.794939, 0.0, 3.568973], [7.426567, 1.5195, 3.568973], [5.030475, 0.0, 0.027348], [12.398847, 1.5195, 0.027348], [13.036604, 0.0, 4.530727], [5.668232, 1.5195, 4.530727], [14.692616, 0.0, 1.754859], [7.324244, 1.5195, 1.754859], [3.374463, 0.0, 2.803217], [10.742835, 1.5195, 2.803217]]}, "structure_after_relaxing_A": {"symbols": ["O", "O", "O", "O", "O", "O", "O", "O", "O", "O", "O", "O", "Al", "Al", "Al", "Al", "Ga", "Ga", "Ga", "Ga"], "cell": [[14.736743, 0.0, 0.0], [0.0, 3.039, 0.0], [3.449676, 0.0, 4.547527]], "positions": [[3.325463, -0.0, 0.968839], [10.693835, 1.5195, 0.968839], [13.058429, -0.0, 0.946653], [5.690057, 1.5195, 0.946653], [8.270512, -0.0, 1.162664], [15.638884, 1.5195, 1.162664], [9.915907, -0.0, 3.384862], [2.547535, 1.5195, 3.384862], [5.12799, -0.0, 3.600874], [12.496362, 1.5195, 3.600874], [14.860956, -0.0, 3.578687], [7.492584, 1.5195, 3.578687], [5.008453, -0.0, 0.016292], [12.376825, 1.5195, 0.016292], [13.177966, -0.0, 4.531235], [5.809594, 1.5195, 4.531235], [14.737211, -0.0, 1.708095], [7.368839, 1.5195, 1.708095], [3.449208, -0.0, 2.839431], [10.81758, 1.5195, 2.839431]]}}, {"material": "β-Al₁.₅In₀.₂₅Ga₀.₂₅O₃", "is_an_ordered_model_of_an_alloy": true, "strains_along_the_cell_vectors_in_the_plane_percent": [1.06, 1.67], "principal_strains_in_the_plane_percent": [1.06, 1.67], "strain_along_the_growth_percent": -0.96, "mean_bonds_A": {"In–O": 2.138, "Al–O": 1.962, "Al–O in tetrahedra": 1.785, "Ga–O in tetrahedra": 1.833}, "electronic_permittivity_r2scan": 3.22, "share_of_exact_exchange": 0.311, "orbitals_of_the_edges_r2scan": {"valence": {"O 2p": 0.978, "Al 3p": 0.014}, "conduction": {"O 2s": 0.277, "O 2p": 0.114, "In 5s": 0.217, "Al 3s": 0.205, "Al 3p": 0.02, "Ga 4s": 0.161}}, "gap_eV": {"r²SCAN": 3.802, "HSE06": 4.886, "dielectric-dependent hybrid": 6.253, "that hybrid with spin–orbit coupling": 6.254}, "structure_before_relaxing_A": {"symbols": ["O", "O", "O", "O", "O", "O", "O", "O", "O", "O", "O", "O", "In", "Al", "Al", "Al", "Al", "Ga", "Al", "Al"], "cell": [[14.736743, 0.0, 0.0], [0.0, 3.039, 0.0], [3.350429, 0.0, 4.577417]], "positions": [[3.2765, 0.0, 0.9933], [10.644872, 1.5195, 0.9933], [13.042275, 0.0, 1.007032], [5.673904, 1.5195, 1.007032], [8.197289, 0.0, 1.213016], [15.56566, 1.5195, 1.213016], [9.889884, 0.0, 3.364402], [2.521513, 1.5195, 3.364402], [5.044898, 0.0, 3.570385], [12.413269, 1.5195, 3.570385], [14.810673, 0.0, 3.584118], [7.442301, 1.5195, 3.584118], [5.030595, 0.0, 0.027465], [12.398967, 1.5195, 0.027465], [13.056577, 0.0, 4.549953], [5.688206, 1.5195, 4.549953], [14.700352, 0.0, 1.762306], [7.33198, 1.5195, 1.762306], [3.386821, 0.0, 2.815112], [10.755193, 1.5195, 2.815112]]}, "structure_after_relaxing_A": {"symbols": ["O", "O", "O", "O", "O", "O", "O", "O", "O", "O", "O", "O", "In", "Al", "Al", "Al", "Al", "Ga", "Al", "Al"], "cell": [[14.736743, 0.0, 0.0], [0.0, 3.039, 0.0], [3.440935, 0.0, 4.570713]], "positions": [[3.084314, -0.0, 1.064401], [10.788732, 1.5195, 0.976415], [13.104851, 0.0, 0.944499], [5.784194, 1.5195, 1.119047], [8.404856, 0.0, 1.213363], [15.464205, 1.5195, 1.242349], [10.227265, 0.0, 3.27485], [2.532808, 1.5195, 3.361955], [4.88641, -0.0, 3.668594], [12.555547, 1.5195, 3.623515], [14.881573, 0.0, 3.546392], [7.290016, 1.5195, 3.538055], [5.007971, -0.0, -0.038452], [12.420616, 1.5195, -0.009741], [13.264248, 0.0, 4.544385], [5.58575, 1.5195, 4.584076], [14.69532, -0.0, 1.741834], [7.486355, 1.5195, 1.688648], [3.307536, -0.0, 2.854446], [11.004213, 1.5195, 2.7685]]}}], "superlattice": {"thicknesses_A": {"β-Al₁.₅In₀.₂₅Ga₀.₂₅O₃": 13.7, "β-AlGaO₃": 13.6}, "atoms_held": [1, 4, 7, 10, 13, 16, 19, 22, 25, 28, 31, 34, 37, 40, 43, 46, 49, 52, 55, 58, 61, 64, 67, 70, 73, 76, 79, 82, 85, 88, 91, 94, 97, 100, 103, 106, 109, 112, 115, 118], "structure_before_relaxing_A": {"symbols": ["O", "O", "O", "O", "O", "O", "O", "O", "O", "O", "O", "O", "O", "O", "O", "O", "O", "O", "O", "O", "O", "O", "O", "O", "O", "O", "O", "O", "O", "O", "O", "O", "O", "O", "O", "O", "In", "In", "In", "Al", "Al", "Al", "Al", "Al", "Al", "Al", "Al", "Al", "Al", "Al", "Al", "Ga", "Ga", "Ga", "Al", "Al", "Al", "Al", "Al", "Al", "O", "O", "O", "O", "O", "O", "O", "O", "O", "O", "O", "O", "O", "O", "O", "O", "O", "O", "O", "O", "O", "O", "O", "O", "O", "O", "O", "O", "O", "O", "O", "O", "O", "O", "O", "O", "Al", "Al", "Al", "Al", "Al", "Al", "Al", "Al", "Al", "Al", "Al", "Al", "Ga", "Ga", "Ga", "Ga", "Ga", "Ga", "Ga", "Ga", "Ga", "Ga", "Ga", "Ga"], "cell": [[14.736743, 0.0, 0.0], [0.0, 3.039, 0.0], [5.93509, 0.0, 27.35472]], "positions": [[3.084314, 0.0, 1.064401], [6.525249, 0.0, 5.635114], [9.966184, 0.0, 10.205827], [10.788732, 1.5195, 0.976415], [14.229667, 1.5195, 5.547128], [2.933859, 1.5195, 10.117841], [13.104851, 0.0, 0.944499], [1.809043, 0.0, 5.515212], [5.249978, 0.0, 10.085925], [5.784194, 1.5195, 1.119047], [9.225129, 1.5195, 5.68976], [12.666064, 1.5195, 10.260473], [8.404856, 0.0, 1.213363], [11.845791, 0.0, 5.784076], [15.286726, 0.0, 10.354789], [0.727462, 1.5195, 1.242349], [4.168397, 1.5195, 5.813062], [7.609332, 1.5195, 10.383775], [10.227265, 0.0, 3.27485], [13.6682, 0.0, 7.845563], [17.109135, 0.0, 12.416276], [2.532808, 1.5195, 3.361955], [5.973743, 1.5195, 7.932668], [9.414678, 1.5195, 12.503381], [4.88641, 0.0, 3.668594], [8.327345, 0.0, 8.239307], [11.76828, 0.0, 12.81002], [12.555547, 1.5195, 3.623515], [15.996482, 1.5195, 8.194228], [4.700674, 1.5195, 12.764941], [14.881573, 0.0, 3.546392], [3.585765, 0.0, 8.117105], [7.0267, 0.0, 12.687818], [7.290016, 1.5195, 3.538055], [10.730951, 1.5195, 8.108768], [14.171886, 1.5195, 12.679481], [10.943061, 0.0, 27.316268], [8.448906, 0.0, 4.532261], [11.889841, 0.0, 9.102974], [18.355706, 1.5195, 27.344979], [1.124808, 1.5195, 4.560972], [4.565743, 1.5195, 9.131685], [13.264248, 0.0, 4.544385], [16.705183, 0.0, 9.115098], [5.409375, 0.0, 13.685811], [5.58575, 1.5195, 4.584076], [9.026685, 1.5195, 9.154789], [12.46762, 1.5195, 13.725502], [14.69532, 0.0, 1.741834], [3.399512, 0.0, 6.312547], [6.840447, 0.0, 10.88326], [7.486355, 1.5195, 1.688648], [10.92729, 1.5195, 6.259361], [14.368225, 1.5195, 10.830074], [3.307536, 0.0, 2.854446], [6.748471, 0.0, 7.425159], [10.189406, 0.0, 11.995872], [11.004213, 1.5195, 2.7685], [14.445148, 1.5195, 7.339213], [3.14934, 1.5195, 11.909926], [13.648268, 0.0, 14.680978], [17.097944, 0.0, 19.228505], [5.810877, 0.0, 23.776032], [6.279897, 1.5195, 14.680978], [9.729573, 1.5195, 19.228505], [13.179249, 1.5195, 23.776032], [8.644491, 0.0, 14.658792], [12.094167, 0.0, 19.206319], [15.543843, 0.0, 23.753846], [16.012862, 1.5195, 14.658792], [4.725795, 1.5195, 19.206319], [8.175471, 1.5195, 23.753846], [3.856574, 0.0, 14.874803], [7.30625, 0.0, 19.42233], [10.755926, 0.0, 23.969857], [11.224946, 1.5195, 14.874803], [14.674622, 1.5195, 19.42233], [18.124298, 1.5195, 23.969857], [5.501969, 0.0, 17.097001], [8.951645, 0.0, 21.644528], [12.401321, 0.0, 26.192055], [12.87034, 1.5195, 17.097001], [16.320016, 1.5195, 21.644528], [19.769692, 1.5195, 26.192055], [15.450795, 0.0, 17.313013], [18.900471, 0.0, 21.86054], [7.613404, 0.0, 26.408067], [8.082424, 1.5195, 17.313013], [11.5321, 1.5195, 21.86054], [14.981776, 1.5195, 26.408067], [10.447018, 0.0, 17.290826], [13.896694, 0.0, 21.838353], [17.34637, 0.0, 26.38588], [17.815389, 1.5195, 17.290826], [6.528322, 1.5195, 21.838353], [9.977998, 1.5195, 26.38588], [15.331258, 0.0, 13.728431], [4.044191, 0.0, 18.275958], [7.493867, 0.0, 22.823485], [7.962887, 1.5195, 13.728431], [11.412563, 1.5195, 18.275958], [14.862239, 1.5195, 22.823485], [8.764028, 0.0, 18.243374], [12.213704, 0.0, 22.790901], [15.66338, 0.0, 27.338428], [16.132399, 1.5195, 18.243374], [19.582075, 1.5195, 22.790901], [8.295008, 1.5195, 27.338428], [10.323273, 0.0, 15.420234], [13.772949, 0.0, 19.967761], [17.222625, 0.0, 24.515288], [17.691644, 1.5195, 15.420234], [6.404577, 1.5195, 19.967761], [9.854253, 1.5195, 24.515288], [13.772013, 0.0, 16.55157], [17.221689, 0.0, 21.099097], [5.934622, 0.0, 25.646624], [6.403642, 1.5195, 16.55157], [9.853318, 1.5195, 21.099097], [13.302994, 1.5195, 25.646624]]}, "structure_after_relaxing_A": {"symbols": ["O", "O", "O", "O", "O", "O", "O", "O", "O", "O", "O", "O", "O", "O", "O", "O", "O", "O", "O", "O", "O", "O", "O", "O", "O", "O", "O", "O", "O", "O", "O", "O", "O", "O", "O", "O", "In", "In", "In", "Al", "Al", "Al", "Al", "Al", "Al", "Al", "Al", "Al", "Al", "Al", "Al", "Ga", "Ga", "Ga", "Al", "Al", "Al", "Al", "Al", "Al", "O", "O", "O", "O", "O", "O", "O", "O", "O", "O", "O", "O", "O", "O", "O", "O", "O", "O", "O", "O", "O", "O", "O", "O", "O", "O", "O", "O", "O", "O", "O", "O", "O", "O", "O", "O", "Al", "Al", "Al", "Al", "Al", "Al", "Al", "Al", "Al", "Al", "Al", "Al", "Ga", "Ga", "Ga", "Ga", "Ga", "Ga", "Ga", "Ga", "Ga", "Ga", "Ga", "Ga"], "cell": [[14.736743, 0.0, 0.0], [0.0, 3.039, 0.0], [5.93509, 0.0, 27.35472]], "positions": [[3.099426, 0.0, 1.102139], [6.525249, 0.0, 5.635114], [9.979671, 0.0, 10.217342], [10.806184, 1.5195, 1.019367], [14.229667, 1.5195, 5.547128], [2.912543, 1.5195, 10.159641], [13.124354, 0.0, 0.981312], [1.809043, 0.0, 5.515212], [5.259379, 0.0, 10.068311], [5.760909, 1.5195, 1.136688], [9.225129, 1.5195, 5.68976], [12.704341, 1.5195, 10.288422], [8.399061, 0.0, 1.221224], [11.845791, 0.0, 5.784076], [15.278463, 0.0, 10.312469], [0.740548, 1.5195, 1.246976], [4.168397, 1.5195, 5.813062], [7.619637, 1.5195, 10.391494], [10.231394, 0.0, 3.292644], [13.6682, 0.0, 7.845563], [16.865571, 0.0, 12.495127], [2.537998, 1.5195, 3.370773], [5.973743, 1.5195, 7.932668], [9.440785, 1.5195, 12.529131], [4.899265, 0.0, 3.682519], [8.327345, 0.0, 8.239307], [11.874126, 0.0, 12.749725], [12.56874, 1.5195, 3.635068], [15.996482, 1.5195, 8.194228], [4.557615, 1.5195, 12.738813], [14.892376, 0.0, 3.554922], [3.585765, 0.0, 8.117105], [6.958119, 0.0, 12.674866], [7.291295, 1.5195, 3.540668], [10.730951, 1.5195, 8.108768], [14.393829, 1.5195, 12.736405], [10.922546, 0.0, 27.323424], [8.448906, 0.0, 4.532261], [11.909931, 0.0, 9.129831], [18.376767, 1.5195, 27.392952], [1.124808, 1.5195, 4.560972], [4.563552, 1.5195, 9.156553], [13.271317, 0.0, 4.562046], [16.705183, 0.0, 9.115098], [5.286891, 0.0, 13.650242], [5.595223, 1.5195, 4.600303], [9.026685, 1.5195, 9.154789], [12.63026, 1.5195, 13.638721], [14.713195, 0.0, 1.761109], [3.399512, 0.0, 6.312547], [6.837165, 0.0, 10.868933], [7.467949, 1.5195, 1.691692], [10.92729, 1.5195, 6.259361], [14.416805, 1.5195, 10.874793], [3.323146, 0.0, 2.889495], [6.748471, 0.0, 7.425159], [10.234081, 0.0, 12.008954], [11.012277, 1.5195, 2.807325], [14.445148, 1.5195, 7.339213], [2.951951, 1.5195, 11.977335], [13.638576, 0.0, 14.640671], [17.097944, 0.0, 19.228505], [5.7974, 0.0, 23.763042], [6.268563, 1.5195, 14.643137], [9.729573, 1.5195, 19.228505], [13.195795, 1.5195, 23.735278], [8.629614, 0.0, 14.620395], [12.094167, 0.0, 19.206319], [15.530485, 0.0, 23.776184], [16.039547, 1.5195, 14.631168], [4.725795, 1.5195, 19.206319], [8.140371, 1.5195, 23.731945], [3.870512, 0.0, 14.878621], [7.30625, 0.0, 19.42233], [10.761586, 0.0, 24.003713], [11.217445, 1.5195, 14.885608], [14.674622, 1.5195, 19.42233], [18.109686, 1.5195, 23.960376], [5.505184, 0.0, 17.091172], [8.951645, 0.0, 21.644528], [12.660466, 0.0, 26.115758], [12.871524, 1.5195, 17.093828], [16.320016, 1.5195, 21.644528], [19.742348, 1.5195, 26.161144], [15.437419, 0.0, 17.300855], [18.900471, 0.0, 21.86054], [7.491035, 0.0, 26.488443], [8.071972, 1.5195, 17.303375], [11.5321, 1.5195, 21.86054], [15.132462, 1.5195, 26.447434], [10.437264, 0.0, 17.286213], [13.896694, 0.0, 21.838353], [17.418823, 0.0, 26.403329], [17.812332, 1.5195, 17.288836], [6.528322, 1.5195, 21.838353], [9.754636, 1.5195, 26.325112], [15.353815, 0.0, 13.705317], [4.044191, 0.0, 18.275958], [7.470767, 0.0, 22.797296], [7.947675, 1.5195, 13.681991], [11.412563, 1.5195, 18.275958], [14.862378, 1.5195, 22.793619], [8.757999, 0.0, 18.227505], [12.213704, 0.0, 22.790901], [15.792155, 0.0, 27.385749], [16.122137, 1.5195, 18.225832], [19.582075, 1.5195, 22.790901], [8.127129, 1.5195, 27.428253], [10.307069, 0.0, 15.405607], [13.772949, 0.0, 19.967761], [17.223764, 0.0, 24.536046], [17.708354, 1.5195, 15.413995], [6.404577, 1.5195, 19.967761], [9.808846, 1.5195, 24.464217], [13.757074, 0.0, 16.512836], [17.221689, 0.0, 21.099097], [5.887116, 0.0, 25.628258], [6.39663, 1.5195, 16.516314], [9.853318, 1.5195, 21.099097], [13.526632, 1.5195, 25.567934]]}}, "run_times": ["r²SCAN relaxation of a strained layer in the DFT code (20 atoms): 27 s on 16 vCPUs (AMD EPYC).", "r²SCAN bands and permittivity of a strained layer in the DFT code (20 atoms): 119 s on 16 vCPUs (AMD EPYC).", "r²SCAN, HSE06, dielectric-dependent hybrid and spin–orbit levels of a strained layer in the DFT code (20 atoms): 31 s on 16 vCPUs (AMD EPYC).", "r²SCAN relaxation of a strained layer in the DFT code (20 atoms): 40 s on 16 vCPUs (AMD EPYC).", "r²SCAN bands and permittivity of a strained layer in the DFT code (20 atoms): 42 s on 16 vCPUs (AMD EPYC).", "r²SCAN, HSE06, dielectric-dependent hybrid and spin–orbit levels of a strained layer in the DFT code (20 atoms): 83 s on 16 vCPUs (AMD EPYC).", "r²SCAN relaxation of the superlattice (120 atoms): 177 s on 16 vCPUs (Intel Xeon)."]}